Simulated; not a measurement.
{"title": "A matched pair for the selective deposition of Al₂O₃: AlCl₃, with BuSH as the inhibitor, on W(110) and on Si₃N₄", "precursor": "AlCl₃ [aluminium trichloride]", "inhibitor": "BuSH [butanethiol]", "co-reactant": "H₂O [water]", "series": ["Selective deposition: each precursor, after BuSH [butanethiol], on two surfaces. The first is bare W(110), and the second is amorphous Si₃N₄ with 4.3 NH₂ and 4.3 NH per nm²"], "method": "Plane-wave PAW DFT, on periodic slabs. Learned potentials quenched any glass and proposed the poses and paths, and r²SCAN+rVV10 refined the lowest, so it gives the structures, bond lengths and charges. The other functionals' energies are single points on those structures, with hybrids only where the slab has a gap. A lower pose or path may exist, and only a few sorts of first reaction were searched. On a layer those were up to three sorts at what is left of the surface, and one attack on the inhibitor.", "known_errors": "Such calculations failed our test of whether they predict a measured selectivity. A kinetic rule, which we fixed beforehand, turned their energies into a call of growth on one surface, on the other, or with no selectivity. It was right for 22 of 50 published cases (44%), where always saying “no selectivity” is right for 25. Of the 25 selective cases it got 6 and had 3 backwards, and it called 9 of the other 25 selective. Where all the functionals agreed it was right for 19 of 38. On 24 further cases it got 11, as does that same guess. This tests the slabs, the energies and that rule together, and says nothing of any one energy's accuracy. The simpler comparisons of rates that are given here weren't tested themselves, and neither they nor the methods' agreement should be read as a forecast of whether or where a film grows. Each surface is one small, ideal patch, which is taken to stay as it is. A rate is that of the most reactive site that was found, however scarce, so a face with few such sites can seem as reactive as one with many. Steps, grain boundaries, dirt, later reactions, the precursor's decomposition in the gas and the growth of nuclei are left out, so a ratio of first steps' rates isn't a film's selectivity. This method's transition states missed our check against measurements: r²SCAN+rVV10 put 18 of 19, mostly of small molecules on silicon and metals, lower against the gas than experiments do, and was off by 0.38 eV on average (76% of their mean size, or 3.7 decades in a rate at 250 °C), and rev-vdW-DF2 by 0.30 eV (59%). A second check judged r²SCAN+rVV10's mean errors by pass marks that we fixed beforehand. Its measurements are mostly of small molecules, and its desorptions mostly of weakly bound ones, near 200 K. The 55 free-energy barriers to desorption from metals were 22% off, mostly too high, which passes, but is no better than guessing one value for all (rev-vdW-DF2 was 30% off, mostly too low, and misses). Without Au and Ag r²SCAN+rVV10's error is 32%, which would miss. The 31 on bare oxides and graphite were 18% off, which passes (rev-vdW-DF2 was 29% off, and misses). The 20 prefactors of desorption were 1.5 decades off, mostly too high, which only just passes, but is no better than guessing one value for all. The 16 free-energy barriers to a first reaction on metals were 26% off, mostly too low, which misses (rev-vdW-DF2 was 26% off, mostly too low, and misses). The 14 free-energy barriers to a layer's decomposition on metals were 51% off, mostly too high, which misses, and is no better than guessing one value for all (rev-vdW-DF2 was 50% off, and misses). The worst was four times too high, in a perfect layer that left its fragments no free site, and 3 more layers gave no value. The 10 chances that a precursor reacts at a collision were 4.2 decades off, too high in 8, which misses, and is no better than guessing one value for all (rev-vdW-DF2 was 4.0 decades off, too high in 8, and misses). About half of those references are our estimates from the dose that saturates a face, whereas the calculation is for its best site. The 12 chances that H₂ or CH₄ reacts at a collision with a metal were 1.6 decades off, too high in 12, which passes (rev-vdW-DF2 was 1.0 decades off, too high in 10, and passes). The 43 full layers' densities were 27% off, which misses. On metals the outcome was right for 42 of 43 molecules that react on heating, and 18 of 27 that leave whole, which misses. Another 5 of its slowest cases hadn't ended. No rate was checked for a precursor of Mo, Ru or Hf, on a native oxide, or for any precursor on a layer. The Si₃N₄ slab isn't in its lowest form. The values here count from the slab as it was prepared, unless they say otherwise.", "definitions": "Energies are electronic ones, in eV, with no zero-point term. A binding energy, a top and a reaction energy count from the surface and the molecule apart, and are negative where they lie lower. A reaction's top is its highest saddle, or what stands in for one, and its products may lie higher still. Its barrier is that top above the whole molecule's bound state, as it's given. No barrier was searched between that state and the gas or a path's start, so the desorption barrier is taken as the binding's size. A reaction's values are those of the site where its path was followed, and its product may lie lower at another. A table of the fastest reaction's rates takes each method's own fastest at each temperature. But on a layer each reaction's way in from the gas was followed too, and gives the top where it's the harder step. A layer's loss counts from the intact layer, with any co-reactant apart. It's that of one of the better-held molecules, so a weaker one may go sooner, and the last ones later. A method that has no value for it is given r²SCAN+rVV10's in the fates. Those and the uptakes are a freshly dosed layer's, before any co-reactant. A star marks what is bound to the surface, and ·H a molecule or ligand that has taken up a hydrogen.", "rates": {"about": "Rates are by transition-state theory, from each named method's energies on r²SCAN+rVV10's structures, with a value for each temperature. The spread is the range of the methods' logarithms. rev-vdW-DF2 and optB88-vdW are close kin, so their agreement shows little. Gases are ideal, with their translation, rigid rotation, symmetry number and spin. Calculated vibrations are r²SCAN+rVV10's harmonic ones, of the whole molecule and of the surface's light atoms that it engages. A small imaginary one counts as real, and any under 50 cm⁻¹ is raised to that. Vibrations from the clean face are r²SCAN+rVV10's harmonic ones for the same sort of state without the inhibitor, so they leave out any entropy that crowding takes. Estimated vibrations come from a rule of ours, which turns a gas's rigid motions into soft vibrations and is fitted to calculated ones, so their prefactors are only typical ones. On 919 calculated states, most of them outside that fit, it misses the free energy's thermal part by 12% on average (about 13-fold in a rate at 280 °C), and by far more with bulky ligands, so it's shifted to match a like calculated state where there is one. Every site is taken to cover 0.2 nm², to match the calculated one, to ignore its neighbours and to trap each molecule that strikes it while it's empty. Desorption follows from that by detailed balance. “At once” marks a constant over kT/h, about 10¹³ s⁻¹, where this theory fails and no spread is given. A reaction's rate is how fast an unreacted site is converted for good, if that were its only reaction. A product can fall back until its by-product leaves, or until a further step uses it up, which is assumed to take a second. Only the time that a site spends unreacted is counted, unless a reaction's note says otherwise, so a rate can exceed that step's. A reaction with no barrier, whose product lies below the bound molecule, is taken straight from the gas, with no wait as that molecule, so its rate is an upper limit. A layer's group that leaves as a molecule counts as lost only once it's in the gas. An H atom that splits off an arriving molecule on a metal is assumed not to return. The rate includes the wait for a molecule, so it can't exceed the collisions, and methods that all reach that limit may still differ on the barrier. Tunnelling, other conformers and a weakly bound molecule's free gliding are left out, so the spread isn't the whole error. These are single steps on an ideal face, and not rates of growth.", "celsius": [150, 250, 350], "pressures_Pa": {"precursor": 10, "inhibitor": 100, "co-reactant": 100}}, "surfaces": {"W(110)": {"is": "bare W(110)", "work_function_eV": {"r²SCAN+rVV10": 4.99}}, "Si₃N₄": {"is": "amorphous Si₃N₄ with 4.3 NH₂ and 4.3 NH per nm²", "note": "This is one patch of 1.2 nm² of one glass, whose sites differ from each other and from other patches'. Its top has tetrahedra that share an edge, which may be unusually reactive.", "slab's_band_edges_from_the_vacuum_eV": {"r²SCAN+rVV10": {"highest_filled": -4.53, "lowest_empty": -0.76}, "HSE06-D3(BJ)": {"highest_filled": -5.15, "lowest_empty": -0.75}}}}, "precursor_on_the_clean_surfaces": {"W(110)": {"cell": "1.13 nm², 64 atoms before the gas, 3×3 k-points and 510 eV", "whole_molecule": {"held_by": "3 bonds between its Al and the face's W and 2 bonds between its Cl and the face's W", "shortest_distances_Å": {"its Al to the face's W": 2.7, "its Cl to the face's W": 2.57}, "its_most_stretched_bond": "Al–Cl, by 10%", "bader_charge_of_the_bound_molecule_e": -0.32, "binding_energy_eV": {"r²SCAN+rVV10": -2.72, "rev-vdW-DF2": -2.43, "optB88-vdW": -2.4, "spread": "0.32 eV (12%)"}, "vibrations": "calculated", "desorption": {"log10_prefactor_per_second_at_250_C": 16.5, "log10_rate_constant_per_second": {"r²SCAN+rVV10": [-14.6, -8.7, -4.7], "rev-vdW-DF2": [-11.2, -5.9, -2.3], "optB88-vdW": [-10.8, -5.6, -2.1], "spread": [3.8, 3.1, 2.6]}}}, "fastest_reaction_by_r²SCAN+rVV10_at_250_C": {"equation": "AlCl₃ → AlCl₂* + Cl*", "doubts": ["Some of these results are doubtful; see the notes after them."], "sort": "scission of its Al–Cl bond", "bader_charge_of_the_gas's_atoms_at_its_end_e": -0.61, "reaction_energy_eV": {"r²SCAN+rVV10": -3.17, "rev-vdW-DF2": -2.81, "optB88-vdW": -2.68, "spread": "0.49 eV (15%)"}, "vibrations": "calculated", "notes_on_the_results": {"doubts": ["No barrier was found on the path to its product, so its rate is an upper limit.", "Its reaction energy is that of a lower form of the product, to which no way was calculated."]}}}, "Si₃N₄": {"cell": "1.16 nm², 105 atoms before the gas, 1×1 k-points and 510 eV", "whole_molecule": {"held_by": "1 bond between its Al and the face's N and 2 hydrogen bonds between its Cl and the face's H", "shortest_distances_Å": {"its Al to the face's N": 1.91, "its Cl to the face's H": 2.43}, "its_most_stretched_bond": "Al–Cl, by 4%", "bader_charge_of_the_bound_molecule_e": -0.03, "binding_energy_eV": {"r²SCAN+rVV10": -2.53, "rev-vdW-DF2": -2.34, "optB88-vdW": -2.5, "HSE06-D3(BJ)": -2.74, "ωB97M-V": -2.56, "spread": "0.40 eV (16%)"}, "vibrations": "calculated", "desorption": {"log10_prefactor_per_second_at_250_C": 17.0, "log10_rate_constant_per_second": {"r²SCAN+rVV10": [-11.7, -6.2, -2.5], "rev-vdW-DF2": [-9.4, -4.4, -0.9], "optB88-vdW": [-11.3, -5.9, -2.2], "HSE06-D3(BJ)": [-14.2, -8.2, -4.2], "ωB97M-V": [-12.1, -6.5, -2.7], "spread": [4.8, 3.8, 3.3]}}}, "fastest_reaction_by_r²SCAN+rVV10_at_250_C": {"equation": "N–H* + AlCl₃ → N–AlCl₂* + HCl", "sort": "exchange of its Cl with the face's N–H", "lengths_at_its_top_Å": {"N–H, parting": 3.33, "Al–Cl, parting": 3.19, "Al–N, forming": 1.76}, "reaction_energy_with_the_by_product_in_the_gas_eV": {"r²SCAN+rVV10": -0.98, "rev-vdW-DF2": -0.93, "optB88-vdW": -0.98, "HSE06-D3(BJ)": -1.18, "ωB97M-V": -1.04, "spread": "0.25 eV (26%)"}, "desorption_barrier_of_the_by_product_eV": {"r²SCAN+rVV10": 0.95, "rev-vdW-DF2": 0.91, "optB88-vdW": 0.94, "HSE06-D3(BJ)": 0.99, "ωB97M-V": 0.81, "spread": "0.18 eV (19%)"}, "vibrations": "calculated", "log10_prefactor_per_second_at_250_C": 12.4, "notes_on_the_results": {"doubts": ["At its path's end the HCl has given its proton to another atom, so its desorption energy includes its forming again."]}}}}, "inhibitor_on_the_clean_surfaces": {"W(110)": {"cell": "1.13 nm², 64 atoms before the gas, 3×3 k-points and 510 eV", "whole_molecule": {"held_by": "2 bonds between its S and the face's W", "shortest_distances_Å": {"its S to the face's W": 2.42}, "bader_charge_of_the_bound_molecule_e": -0.22, "binding_energy_eV": {"r²SCAN+rVV10": -2.16, "rev-vdW-DF2": -1.87, "optB88-vdW": -1.83, "spread": "0.33 eV (15%)"}, "vibrations": "calculated", "desorption": {"log10_prefactor_per_second_at_250_C": 18.3, "log10_rate_constant_per_second": {"r²SCAN+rVV10": [-6.5, -1.8, 1.4], "rev-vdW-DF2": [-3.0, 1.1, 3.8], "optB88-vdW": [-2.5, 1.5, 4.2], "spread": [4.0, 3.3, 2.8]}}}, "fastest_reaction_by_r²SCAN+rVV10_at_250_C": {"equation": "BuSH → SBu* + H*, by S–H scission", "doubts": ["Some of these results are doubtful; see the notes after them."], "sort": "scission of its S–H bond", "bader_charge_of_the_gas's_atoms_at_its_end_e": -1.09, "vibrations": "calculated", "notes_on_the_results": {"doubts": ["No barrier was found on the path to its product, so its rate is an upper limit."]}}, "other_reactions": [{"equation": "BuSH → C₄H₉* + S* + H*, in which further bonds part too", "doubts": ["Some of these results are doubtful; see the notes after them."], "notes_on_the_results": {"doubts": ["Bonds other than its own changed too, and the energies include that.", "A path with a saddle 0.62 eV lower was passed over, for its poorer product or its other stages.", "Its reaction energy is that of a lower form of the product, to which no way was calculated."]}}]}, "Si₃N₄": {"cell": "1.16 nm², 105 atoms before the gas, 1×1 k-points and 510 eV", "whole_molecule": {"held_by": "1 hydrogen bond between its H and the face's N and 1 hydrogen bond between its S and the face's H", "shortest_distances_Å": {"its H to the face's N": 2.03, "its S to the face's H": 2.5}, "bader_charge_of_the_bound_molecule_e": -0.04, "binding_energy_eV": {"r²SCAN+rVV10": -0.77, "rev-vdW-DF2": -0.71, "optB88-vdW": -0.87, "HSE06-D3(BJ)": -0.88, "ωB97M-V": -0.77, "spread": "0.17 eV (22%)"}, "vibrations": "calculated", "desorption": {"log10_prefactor_per_second_at_250_C": 17.4, "log10_rate_constant_per_second": {"r²SCAN+rVV10": [9.4, 10.9, 11.9], "rev-vdW-DF2": [10.1, 11.5, 12.4], "optB88-vdW": [8.2, 9.9, 11.1], "HSE06-D3(BJ)": [8.0, 9.8, 11.0], "ωB97M-V": [9.4, 10.9, 11.9], "spread": [2.1, 1.7, 1.4]}}}, "fastest_reaction_by_r²SCAN+rVV10_at_250_C": {"equation": "NH₂* + BuSH → SBu* + NH₃", "sort": "condensation of its S–H with the face's N–H group", "lengths_at_its_top_Å": {"S–H, parting": 2.42, "H–N, forming": 1.02, "Si–S, forming": 2.84}, "reaction_energy_with_the_by_product_in_the_gas_eV": {"r²SCAN+rVV10": -0.19, "rev-vdW-DF2": -0.22, "optB88-vdW": -0.29, "HSE06-D3(BJ)": -0.34, "ωB97M-V": -0.2, "spread": "0.15 eV (79%)"}, "the_same_with_the_product_settled_to_a_lower_form_which_the_rates_do_not_use_eV": {"r²SCAN+rVV10": -0.32, "rev-vdW-DF2": -0.33, "optB88-vdW": -0.42, "HSE06-D3(BJ)": -0.46, "ωB97M-V": -0.36, "spread": "0.14 eV (44%)"}, "desorption_barrier_of_the_by_product_eV": {"r²SCAN+rVV10": 0.54, "rev-vdW-DF2": 0.51, "optB88-vdW": 0.57, "HSE06-D3(BJ)": 0.56, "ωB97M-V": 0.55, "spread": "0.06 eV (11%)"}, "vibrations": "calculated", "log10_prefactor_per_second_at_250_C": 11.6}, "other_reactions": [{"equation": "BuSH → SBu* + H*, by S–H scission, opening one of the face's Si–N bonds", "notes_on_the_results": {"doubts": ["At 250 °C its product mostly falls back."]}}]}}, "inhibitor_layers": {"W(110)": {"form": "a layer of C₄H₉S from BuSH, held by S–W bonds (BuSH → C₄H₉S* + ½ H₂)", "molecules_in_the_cell": 9, "molecules_per_nm2": 6.1, "height_Å": 8.1, "bonds_to_the_face": {"S–W": {"for_each_molecule": 2.9, "mean_Å": 2.48}}, "share_of_the_face_hidden_from_above": 0.99, "widest_opening_from_above_Å": 0.4, "widest_opening_with_one_missing_Å": 3.0, "energy_of_adding_the_first_eV": {"r²SCAN+rVV10": -2.84, "rev-vdW-DF2": -2.58, "optB88-vdW": -2.56, "spread": "0.28 eV (10%)"}, "loss_by_heat": {"equation": "C₄H₉S* → C₄H₉* + S*", "doubts": ["Some of these results are doubtful; see the notes after them."], "vibrations": "calculated and estimated", "notes_on_the_results": {"doubts": ["By r²SCAN+rVV10 at 250 °C its product mostly falls back, so its rate of crossing is an upper limit on its decomposing by this path.", "In C₄H₉S* → C₄H₉* + S* nothing was followed to the gas. Its products were reached by no joined path, and may still lie far above their lowest places. So the molecule may decompose nearly as fast as it crosses that top.", "Its reaction energy is that of a lower form of the product, to which no way was calculated.", "The layer is crowded, in that its weakest molecule gains 0.6 eV less than a lone one in r²SCAN+rVV10. Any one molecule's loss can relieve that, so a fast loss may only thin the layer."]}}, "loss_by_H₂O": {"equation": "C₄H₉S* + H₂O → BuSH + OH*", "doubts": ["Some of these results are doubtful; see the notes after them."], "note": "In r²SCAN+rVV10 its top is crossed far faster than this, and the rate is set by the escape of what leaves.", "vibrations": "calculated", "notes_on_the_results": {"doubts": ["This is of H₂O's binding. The face has rearranged under the bound molecule, in that 1 of its W–S bonds parted. The binding includes that, and no barrier to it was searched for.", "The layer is crowded, in that its weakest molecule gains 0.6 eV less than a lone one in r²SCAN+rVV10. Any one molecule's loss can relieve that, so a fast loss may only thin the layer."]}}}, "Si₃N₄": {"height_Å": 4.0, "bonds_to_the_face": {"S–Si": {"for_each_molecule": 1.0, "mean_Å": 2.16}}, "share_of_the_face_hidden_from_above": 0.75, "widest_opening_with_one_missing_Å": 5.9, "face's_protons_left_in_the_cell": {"N–H": 9}, "energy_of_adding_the_first_eV": {"r²SCAN+rVV10": -0.42, "rev-vdW-DF2": -0.42, "optB88-vdW": -0.54, "HSE06-D3(BJ)": -0.61, "ωB97M-V": -0.45, "spread": "0.19 eV (45%)"}, "notes_on_the_results": {"doubts": ["By r²SCAN+rVV10 this form wouldn't be taken up in 100 s at 100 Pa and then stay for a second, between 100 and 300 °C, so the layer may not form."]}}}, "precursor_on_a_full_layer": {"W(110)": {"note": "These take the layer as given, though r²SCAN+rVV10 doesn't show it to stay at 150 or 250 or 350 °C.", "cell": "1.48 nm², with 210 atoms in the slab and its layer, 2×2 k-points and a cutoff of 510 eV", "whole_molecule": {"held_by": "no bond or hydrogen bond, going by distances", "shortest_distances_Å": {"its Al to an inhibitor's H": 2.06}, "height_of_its_Al_above_the_undisturbed_layer's_highest_heavy_atom_Å": 2.6, "bader_charge_of_the_bound_molecule_e": 0.0, "binding_energy_eV": {"r²SCAN+rVV10": -0.43, "rev-vdW-DF2": -0.36, "optB88-vdW": -0.49, "spread": "0.13 eV (30%)"}, "vibrations": "estimated", "desorption": {"log10_prefactor_per_second_at_250_C": 16.1, "log10_rate_constant_per_second": {"r²SCAN+rVV10": [12.3, 13.0, "at once"], "rev-vdW-DF2": ["at once", "at once", "at once"], "optB88-vdW": [11.6, 12.5, 13.0]}}}, "other_reactions": [{"doubts": ["Some of these results are doubtful; see the notes after them."], "r²SCAN+rVV10": {"reaction_energy_with_the_by_product_in_the_gas_eV": 1.33}, "notes_on_the_results": {"doubts": ["Its top is a constrained structure, and no saddle.", "Its top is a structure with the whole precursor held where its way in between the inhibitors was hardest in the learned potential. That top, and so the barrier, are those of getting in between the inhibitors, and not of the change in bonds.", "The surface without what leaves was built afresh from the undisturbed layer, which gave a lower form than the search's own. No path to that form was searched.", "Other bonds changed too, or an inhibitor was pushed up, and the energies include that."]}}]}, "Si₃N₄": "It wasn't calculated, since this layer isn't shown to stay at any of these temperatures, by any of the methods."}, "precursor_on_a_layer_with_one_molecule_missing": {"W(110)": {"note": "These take the layer as given, though r²SCAN+rVV10 doesn't show it to stay at 150 or 250 or 350 °C.", "cell": "1.48 nm², with 196 atoms in the slab and its layer, 2×2 k-points and a cutoff of 510 eV", "whole_molecule": {"held_by": "no bond or hydrogen bond, going by distances", "shortest_distances_Å": {"its Al to an inhibitor's H": 2.11}, "height_of_its_Al_above_the_undisturbed_layer's_highest_heavy_atom_Å": 1.2, "bader_charge_of_the_bound_molecule_e": 0.01, "binding_energy_eV": {"r²SCAN+rVV10": -0.53, "rev-vdW-DF2": -0.41, "optB88-vdW": -0.57, "spread": "0.16 eV (30%)"}, "vibrations": "estimated", "desorption": {"log10_prefactor_per_second_at_250_C": 16.1, "log10_rate_constant_per_second": {"r²SCAN+rVV10": [11.1, 12.1, 12.7], "rev-vdW-DF2": [12.5, "at once", "at once"], "optB88-vdW": [10.6, 11.7, 12.3], "spread": [1.9, null, null]}}}, "fastest_reaction_by_r²SCAN+rVV10_at_250_C": {"doubts": ["Some of these results are doubtful; see the notes after them."], "sort": "an attack at the S that anchors the inhibitor, with a ligand going to the face's W", "reaction_energy_eV": {"r²SCAN+rVV10": -1.57, "rev-vdW-DF2": -1.36, "optB88-vdW": -1.35, "spread": "0.22 eV (14%)"}, "vibrations": "estimated", "log10_prefactor_per_second_at_250_C": 12.1, "notes_on_the_results": {"doubts": ["A constrained structure stands in for its transition state, so its rate is rough.", "Its top is a structure with the whole precursor held where its way in between the inhibitors was hardest in the learned potential. That top, and so the barrier, are those of getting in between the inhibitors, and not of the change in bonds.", "Its product is a lower form that another search met, perhaps at another place, and no path to that form was searched.", "The search met a form of the layer that lies 0.20 eV below the one that it was given, and its energies count from that.", "Other bonds changed too, or an inhibitor was pushed up, and the energies include that."]}}, "notes_on_the_results": {"doubts": ["The whole precursor binds more strongly once it has entered between the inhibitors, which is listed as a reaction.", "The search met a form of the layer that lies 0.20 eV below the one that it was given, and its energies count from that."]}}, "Si₃N₄": "It wasn't calculated, since this layer isn't shown to stay at any of these temperatures, by any of the methods."}, "comparison": {"about": "These are calculated steps on ideal slabs, and no forecast of whether or where a film grows, even where the methods agree. A rule that we built on such steps called 22 of 50 published cases of selective deposition rightly (44%), where always saying “no selectivity” gets 25. What follows comes from the same states as the rates above. The precursor's uptake is how often an empty site gains it for at least a second. Where the bound molecule stays that long, every collision is assumed to count, less any that a calculated saddle before that state turns back. Otherwise it's the collisions times the chance of its likeliest reaction that leaves its central atom there. It has a range where a product can fall back or carry that atom off, or where the whole molecule, if it ignored its neighbours, would fill most sites but leaves within a second, as the further step that uses that state up takes a second or no time. Where r²SCAN+rVV10 has a by-product leave within that second, its calculated exit is the further step, and gives no range. By our own criterion the inhibitor stays where a lone molecule takes the layer's form within 100 s at 100 Pa, and then can't return to the gas within a second. A form that loses an H to a metal, or an acidic one to a bare metallic nitride's N or a metal's adsorbed O (whose hop to the metal is assumed), stays instead unless it's over 0.2 eV uphill in free energy, with that H adsorbed or gone as H₂ at 0.1 Pa, and always where we lack the H's energy. The layer is then taken to be complete, unless heat removes one of its molecules, or takes one over the top of a scission on a metal (other than a β hydrogen's), within a second, which may only thin it, and the precursor then has no rate. Nor has it where a form that wouldn't last crosses such a top, or loses one of two fragments other than H, sooner than it returns to the gas. Otherwise, where no form stays the surface is taken to be clean, though a few molecules may still break there, and where only another form does, whose layer wasn't calculated, the precursor has no rate. A layer is full by our own cut-off on what a further molecule gains, and a missing molecule's site is as it was before the inhibitor came. Further bonds, cross-links and reactions of a molecule's leftover ligands are left out, and only a few sorts of loss were searched. A form that has given off a by-product is assumed not to return, though on a hydroxylated oxide it might, by taking a neighbouring OH's proton.", "the_inhibitor's_fate": {"W(110)": {"r²SCAN+rVV10": ["thins or decomposes", "thins or decomposes", "thins or decomposes"], "rev-vdW-DF2": ["thins or decomposes", "thins or decomposes", "thins or decomposes"], "optB88-vdW": ["thins or decomposes", "thins or decomposes", "thins or decomposes"]}, "Si₃N₄": {"r²SCAN+rVV10": ["reacts too slowly to stay", "reacts too slowly to stay", "reacts too slowly to stay"], "rev-vdW-DF2": ["reacts too slowly to stay", "reacts too slowly to stay", "reacts too slowly to stay"], "optB88-vdW": ["reacts too slowly to stay", "reacts too slowly to stay", "reacts too slowly to stay"], "HSE06-D3(BJ)": ["reacts too slowly to stay", "reacts too slowly to stay", "reacts too slowly to stay"], "ωB97M-V": ["reacts too slowly to stay", "reacts too slowly to stay", "reacts too slowly to stay"]}}, "log10_of_the_precursor's_uptake_on_W(110)_over_that_on_Si₃N₄": {"without the inhibitor": {"r²SCAN+rVV10": [0.0, 0.0, 0.0], "rev-vdW-DF2": [0.0, 0.0, 0.0], "optB88-vdW": [0.0, 0.0, 0.0], "spread": [0.0, 0.0, 0.0]}}, "at_250_C": {"without the inhibitor": "By r²SCAN+rVV10, on W(110) the precursor binds by 2.7 eV and stays, and is assumed to be taken up at every collision, which is an upper limit, as any barrier on its way in is left out. On Si₃N₄ the precursor binds by 2.5 eV and stays, and is assumed to be taken up at every collision, which is an upper limit, as any barrier on its way in is left out. Its calculated uptake is within tenfold on the two by all 3 methods. It's over 1 s⁻¹ on both by all 3 methods."}}, "run_times": {"about": "Measured hours of all the calculations that this pair draws on, most of which other records share. A card is a GPU.", "programs": ["dft", "dft", "PET-MAD-S 1.6.0", "simple-dftd3 1.7"], "r²SCAN+rVV10": {"core_hours": 1474.76}, "rev-vdW-DF2": {"core_hours": 268.05}, "optB88-vdW": {"core_hours": 266.1}, "HSE06-D3(BJ)": {"core_hours": 4.08, "card_hours": 0.07}, "ωB97M-V": {"core_hours": 15.86, "card_hours": 0.13}, "searches, and other runs": {"core_hours": 638.49, "card_hours": 0.21}}}